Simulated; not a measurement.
{"formula": "Ni2NbSn", "space_group": "Fm-3m", "property": "plasma frequency and Fermi velocity", "method": {"name": "r²SCAN", "program": "The DFT code and BoltzTraP2 26.3.1", "known_error": "In our tests on 28 metals, its plasma frequencies missed the measured ones by 13% in the median and were mostly too high, most of all in the magnets Fe and FeSn, at 1.7 and 2.6 times the measured."}, "notes": ["BoltzTraP2 interpolated the bands from 120 irreducible k-points. The sums over the Fermi surface are at 300 K, without spin–orbit coupling. The plasma frequency is Drude's, unscreened. All electrons are taken to have one mean free path λ, which isn't calculated. Correlations that make electrons heavier are left out.", "The remaining notes are on the crystal's structure and ground state.", "A real form can lie above another if it is made at high pressure or temperature. DFT can also misrank two forms, as r²SCAN puts rutile above anatase, and hcp Co above bcc."], "structure": {"cell": {"a": 6.149}, "sites": [["Ni", "8c", 0.25, 0.25, 0.25], ["Nb", "4a", 0, 0, 0], ["Sn", "4b", 0.5, 0.5, 0.5]], "relaxed_in": "r²SCAN", "starting_structure": "a measured one from the Crystallography Open Database"}, "values": {"plasma_frequency_eV": 4.44, "rms_fermi_velocity_1e5_m_per_s": 4.65, "resistivity_times_mean_free_path_1e-16_ohm_m2": 11.9}, "ground_state": {"method": "r²SCAN", "program": "dft", "energy_above_hull_meV_per_atom": 87, "magnetic_order": "none"}, "notes_on_the_results": {"notes": ["The remaining notes are on the crystal's structure and ground state.", "Another structure of this formula, one from Alexandria in space group P6_3/mmc, lies 47 meV per atom below the crystal."]}, "run_times": {"this_property": ["r²SCAN single point with band energies, 3 runs (4 atoms, 9×9×9 k-mesh): from 8 s (bands at 56 k-points) to 11 s (bands at 320 k-points) on 4 vCPUs (Intel Xeon), summing to 28 s.", "BoltzTraP2, band interpolation and Boltzmann transport, 2 runs (4 atoms, 3 bands): 5 s (120 irreducible k-points) and 7 s (56 irreducible k-points) on 4 vCPUs (Intel Xeon).", "Together these used 2.7 vCPU-minutes."]}}